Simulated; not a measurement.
{"formula": "La5Ga3", "space_group": "I4/mcm", "property": "orbital make-up of the electronic states", "method": {"name": "r²SCAN, with Löwdin's projections of the states", "program": "our DFT code", "known_error": "In our tests on 61 crystals, our DFT code and VASP agreed within 0.05 eV on a centre and 1 point on a share nine times in ten, but another choice of orbitals often changes a share by 10 to 60% of itself, and typically moves a centre by 0.1 eV, or by 0.3 for an early metal's d and 0.7 for a metal's p."}, "notes": ["Our DFT code projects the states on free atoms' orbitals, made orthogonal by Löwdin's method, and our own script averages over energy, so counts and shares are approximate.", "A shell's centre is the mean energy of the middle 80% of its filled states, over all its element's atoms, and its marks are the means around their 10% and 90% points. Its count includes its share of the bonds, so a formally empty shell has one too.", "Energies are from the Fermi level, and states are counted down to −12 eV, or −17 for La 5d, Ga 4s and Ga 4p. A shell may have gaps between its marks, so its centre is a mean and needn't be a level. Weight in a distant band can pull a mark far out, and the centre too.", "Densities of states are of both spins, and are converged to about 5%, except beside narrow peaks and in dips. Those at the Fermi level are averaged over about 0.1 eV, so beside a steep edge they take in its tail.", "The rest of the states lies in shells that aren't named, such as most elements' outer s, or in no orbital, as between the atoms. Most metals' empty p shells aren't projected on, so their neighbours' counts and shares take in part of that weight.", "The d shell of La is wide enough to take in part of the neighbours' states, so its weight in the filled states and at the Fermi level can be too high.", "The f shell of La is empty in the free atom, so its count is mixed in from other states, and its weight in the filled states and at the Fermi level depends much on the projection."], "caution": "The crystal's structure or ground state is in some doubt; see the notes after the results.", "structure": {"cell": {"a": 12.268, "c": 6.316}, "sites": [["La", "4b", 0, 0.5, 0.25], ["La", "16k", 0.0903, 0.2135, 0], ["Ga", "4a", 0, 0, 0.25], ["Ga", "8h", 0.158, 0.658, 0]], "relaxed_in": "r²SCAN", "starting_structure": "a calculated one from the Alexandria database"}, "values": {"filled_shells": {"La 5d": {"electrons_per_atom": 2.1, "centre_eV": -1.39, "lower_mark_eV": -4.8, "upper_mark_eV": -0.3}, "La 4f": {"electrons_per_atom": 0.1, "centre_eV": -0.86, "lower_mark_eV": -3.1, "upper_mark_eV": -0.2}, "Ga 4s": {"electrons_per_atom": 1.2, "centre_eV": -5.72, "lower_mark_eV": -6.4, "upper_mark_eV": -4.3}, "Ga 4p": {"electrons_per_atom": 2.2, "centre_eV": -1.2, "lower_mark_eV": -2.4, "upper_mark_eV": -0.4}}, "states_at_the_fermi_level_per_eV_per_atom": 0.82, "mean_states_per_eV_per_atom_in_ranges_from_the_fermi_level": {"−1.5 to 0 eV": 1.06, "−0.3 to 0 eV": 0.66, "0 to 0.3 eV": 1.04, "0 to 1.5 eV": 1.2}, "shares_at_the_fermi_level_percent": {"La 5d": 65, "Ga 4p": 22, "La 4f": 7, "Ga 4s": 1, "the rest": 6}, "states_at_the_fermi_level_per_eV_per_atom_of_its_element": {"La 5d": 0.85, "La 4f": 0.087, "Ga 4s": 0.019, "Ga 4p": 0.47}}, "ground_state": {"method": "r²SCAN", "program": "our DFT code", "energy_above_hull_meV_per_atom": 27, "magnetic_order": "ferromagnetic"}, "notes_on_the_results": {"notes": ["Within 1.5 eV of the Fermi level the density of states, per eV and atom and averaged over about 0.1 eV, is highest (1.61) at the upper end of that range. Within 1.5 eV of the Fermi level it is lowest (0.64) at −0.15 eV.", "The remaining notes are on the crystal's structure and ground state.", "The crystal lies 27 meV per atom above another structure of this formula, a measured one (COD 1528254) in space group P4/ncc.", "DFT often gives a metal weak moments that the real one lacks, so this one's may not be real."]}, "run_times": {"this_property": ["Our DFT code, r²SCAN single point with density of states, 2 runs (16 atoms, 12×12×12 k-mesh for the density of states, spin-polarised): 3.5 min (7×7×7 k-mesh) and 5.4 min (10×10×10 k-mesh) on 16 vCPUs (AMD EPYC)."]}}